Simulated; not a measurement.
{"formula": "Li2UO4", "space_group": "Pnma", "property": "Bader charges", "method": {"name": "r²SCAN, with Bader's analysis of the density", "program": "our DFT code", "known_error": "In our tests on over 100 crystals, our DFT code's and VASP's mean charges of an element differed by 0.01 e in the median, and by about 0.3 e at most, in perchlorates, where our DFT code's match a calculation with all the electrons."}, "notes": ["Sites are numbered by element in the order of the structure's list, and are given only where an element's atoms differ by 0.05 e or more.", "A Bader charge is not an oxidation state: in a salt it's usually smaller, and in an alloy it also counts how the atoms share the space.", "Our own script averages the atoms' charges, and gives any maximum of the density on a bond between two like atoms of a non-metal or metalloid to those atoms.", "The values leave out spin–orbit coupling.", "The remaining notes are on the crystal's structure and ground state.", "Where empty 5f levels set the gap, that in r²SCAN can be far narrower than a hybrid functional's, and we haven't tested it against measurement.", "With spin–orbit coupling a gap in r²SCAN is usually too narrow, so it needn't be nearer the real one than the gap without."], "structure": {"cell": {"a": 10.513, "b": 6.061, "c": 5.11}, "sites": [["Li", "4a", 0, 0, 0], ["Li", "4c", 0.0746, 0.25, 0.4566], ["U", "4c", 0.262, 0.25, 0.0114], ["O", "4c", 0.1033, 0.25, 0.8212], ["O", "4c", 0.413, 0.25, 0.2201], ["O", "8d", 0.1636, 0.0142, 0.2653]], "relaxed_in": "r²SCAN", "starting_structure": "a measured one from the Crystallography Open Database"}, "values": {"mean_charges_e": {"Li": 0.9, "U": 3.01, "O": -1.2}, "charges_of_unlike_sites_e": {"O1": -1.19, "O2": -1.15, "O3": -1.24}, "mean_basin_volumes_Å3": {"Li": 3.1, "U": 14.3, "O": 15.2}}, "ground_state": {"method": "r²SCAN", "program": "our DFT code", "energy_above_hull_meV_per_atom": 0, "magnetic_order": "none"}, "run_times": {"this_property": ["Our DFT code, r²SCAN single point with Bader charges (28 atoms, 120 k-points): 20 s on 16 vCPUs (AMD EPYC)."]}}